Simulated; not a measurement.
{"material": "amorphous SiO₂/largely crystalline HfO₂ with an oxide layer of 50% Al and 50% Dy, at 3.6×10¹⁴ cations/cm²", "family": "thinner and thicker dipole layers between amorphous silica and largely crystalline hafnia", "design": {"dopant": "Al", "codopant": "Dy", "share": 50, "cations": 4}, "added_cations_1e14_per_cm2": {"Al": 1.81, "Dy": 1.81}, "method": "Learned potentials made this structure. NEP89 quenched the two films, and PET-MAD relaxed them, and then, with every mass set to 25 u, melted the middle of the stack at 5000 K, held it at 3200 K for 4.5 ps, cooled it to 1400 K in 9 ps and then to 100 K, and relaxed it. r²SCAN in our DFT code at 500 eV (PAW, Γ point, dipole correction) then relaxed it for up to 12 steps, towards 0.12 eV/Å. Atoms tagged 0 stayed where the potentials put them, and those tagged 2 moved as one body. The undoped stacks' and crystalline oxides' values were calculated beforehand in our DFT code, with the same PAW files. A threshold shift is the vacuum step of a blank, which is the same stack with a layer of HfO₂, less this stack's. The learned potential is poor for open 4f shells, so it melted Y in place of Dy, and only the DFT relaxation tells the two apart. There Dy is trivalent, with its 4f electrons held in the core, so their levels are left out of the gap. The blank's layer has as many cations as this one. What HSE06 adds to the blank is taken from a blank with eight. No cell was tested for whether bonds still join the silica to the hafnia.", "check_against_measurements": "At this dose the method failed its check. With La, Al and Y, mean shifts from the blank were 0.165 V off, where predicting no shift gives 0.166, though the three came out in the measured order. From the stack with no layer, which wasn't the check's zero, they were 0.05 V off. The measured values were interpolated or scaled from other doses, and the other elements and quantities are unchecked at this one. Measured with Al alone, in other stacks: +40 mV for each 10¹⁴/cm² (Suarez-Segovia et al., IEEE Electron Device Letters), and +0.12 V for 0.56 nm of its oxide (Zheng et al., IEEE Transactions on Electron Devices, 2022). Measured with Dy alone, in other stacks: about −0.25 V from a 1 nm cap, of which an unknown share reached the interface (Van Elshocht et al., Journal of Vacuum Science and Technology B 27, 209, 2009).", "limits": "There is no silicon channel, gate metal or fixed charge, and the layer was put at the interface by hand. The potentials have no explicit long-range electrostatics. PET-MAD's energies favour large dipoles more than r²SCAN's do, so it probably exaggerates differences between layers. The slab's free faces can set its gap. The melt's height is fixed by an assumed volume for each oxide, which the added thickness mostly repeats.", "note": "This is one small glass. Its step scatters from glass to glass by 0.6 to 1.2 V, depending on the layer, so only the mean of many is a prediction. A state's shares are as our DFT code divides it among the atoms, and another division would give other shares.", "caution": "Some of these results are doubtful; see the notes after them.", "zero_of_the_shifts": "The blank only adds HfO₂ to HfO₂, which should shift nothing, yet its vacuum step lies 0.21 ± 0.05 V from that of the stack with no layer, for an unknown cause. So the zero of these shifts is unsure by about that much, and those from the blank were mostly more negative than the measured ones. This layer's mean shift is negative from the blank and positive from the stack with no layer, so the calculation doesn't show which way it moves a threshold.", "threshold_shift_of_all_cells_V": {"mean": -0.112, "standard_error": 0.088, "cells": 124, "mean_from_the_stack_with_no_layer": 0.103}, "r2SCAN": {"vacuum_step_hafnia_less_silica_eV": -2.317, "slab_gap_eV": 3.59, "highest_filled_state_shares": {"O": 0.95, "Si": 0.03, "Hf": 0.01, "Dy": 0.01, "Al": 0.0}, "lowest_empty_state_shares": {"O": 0.44, "Si": 0.0, "Hf": 0.56, "Dy": 0.0, "Al": 0.0}, "threshold_shift_V": 0.326, "largest_force_left_eV_per_angstrom": 0.117, "dopants": {"Al": {"effective_coordination_number": 3.96, "oxygen_bond_angstrom": 1.765, "share_of_its_oxygens_on_Si": 0.12, "share_of_its_oxygens_on_Hf": 0.88}, "Dy": {"effective_coordination_number": 5.08, "oxygen_bond_angstrom": 2.259, "share_of_its_oxygens_on_Si": 0.56, "share_of_its_oxygens_on_Hf": 0.56}}, "Si_O_Si_bridges": 41, "oxygens_on_one_Si": 14, "O_O_bonds": 0}, "structure_from_the_learned_potentials": {"cell_angstrom": [10.5, 10.5, 28.0], "elements": "O O O Si O O O Si Si Si O O O O Si O O O O O O O O O O Si Si O O O Si Si O Si O O Si O O O Si Si Si O Si O O Si O O O O O O O O Si O Si O O Si Si O Si O Si Si O Si O O O Hf O O Hf O O Hf O O O Hf O O Hf Hf Hf O O Hf Hf O O O Hf Hf O O O O O O O Hf O Hf Hf Hf O O O O O O O Hf O O Hf O O Hf O Hf O O O Hf Hf O Hf O O O O O O O O Hf Hf O O O O Dy O Al O O Dy Al", "tags": "1001110110101101100000101001101011100010000010100111001000101100001101112212211111121222211122112122221221111212122211112211211111112121122221211111111111", "positions_angstrom": [[0.377, 9.174, 11.476], [8.244, 7.063, 5.361], [1.873, 1.411, 7.18], [4.649, 6.463, 13.666], [1.265, 4.306, 12.392], [2.14, 5.974, 10.322], [1.326, 9.439, 7.449], [7.683, 6.47, 11.052], [10.174, 2.866, 9.785], [7.905, 9.722, 8.656], [5.589, 3.428, 13.079], [9.821, 8.393, 6.639], [9.193, 6.959, 11.414], [9.893, 0.126, 14.909], [4.308, 3.884, 6.569], [4.866, 7.979, 14.179], [5.734, 3.687, 10.374], [9.495, 9.501, 8.986], [7.973, 9.884, 5.445], [5.726, 4.216, 5.846], [7.394, 2.097, 5.713], [3.8, 10.243, 7.674], [6.914, 9.25, 19.333], [7.485, 3.846, 7.762], [7.503, 6.041, 9.499], [7.238, 3.66, 6.15], [0.405, 1.994, 6.929], [1.158, 3.495, 9.869], [7.359, 5.07, 11.909], [1.698, 5.361, 7.916], [7.055, 9.313, 11.558], [2.68, 9.256, 8.297], [3.409, 3.805, 10.834], [2.011, 9.168, 11.483], [9.735, 2.197, 11.164], [7.784, 0.582, 7.775], [1.443, 4.853, 6.385], [3.001, 4.612, 5.875], [2.712, 10.394, 12.327], [8.394, 4.509, 5.371], [8.338, 4.94, 8.62], [3.43, 1.327, 7.57], [1.965, 6.646, 8.855], [0.536, 7.417, 8.912], [9.747, 8.292, 12.226], [4.382, 4.26, 8.173], [9.221, 4.194, 9.709], [0.031, 8.687, 8.042], [7.431, 8.528, 7.618], [2.468, 9.444, 9.93], [2.401, 9.237, 14.789], [8.481, 9.302, 12.355], [0.649, 3.451, 6.292], [0.347, 5.81, 5.582], [7.097, 9.823, 10.013], [4.195, 2.248, 6.482], [9.213, 5.822, 5.897], [9.158, 5.789, 7.524], [2.875, 0.015, 13.928], [9.852, 1.128, 6.049], [4.951, 5.821, 12.184], [0.459, 1.298, 15.141], [8.248, 0.815, 6.222], [3.086, 7.684, 8.236], [8.273, 8.459, 6.202], [10.147, 2.132, 8.325], [1.925, 4.455, 10.914], [4.328, 3.374, 9.56], [3.798, 1.894, 9.042], [5.787, 4.436, 11.84], [2.327, 7.858, 12.377], [6.692, 7.71, 11.428], [9.26, 0.951, 20.363], [5.337, 9.788, 21.064], [0.774, 5.554, 14.949], [4.063, 2.645, 22.262], [5.536, 6.109, 20.752], [5.659, 0.298, 17.255], [9.579, 7.845, 19.792], [2.636, 4.139, 18.596], [3.477, 2.286, 17.725], [8.837, 5.696, 17.582], [3.236, 9.756, 17.368], [2.956, 7.671, 22.008], [8.508, 4.954, 14.611], [1.168, 4.321, 20.569], [5.43, 2.575, 20.721], [7.89, 0.909, 21.9], [0.499, 6.318, 20.551], [4.377, 0.247, 14.537], [6.511, 4.556, 16.807], [6.745, 3.961, 14.819], [2.716, 4.324, 21.871], [3.517, 9.626, 22.457], [9.045, 3.81, 20.056], [7.34, 6.652, 19.704], [0.098, 2.52, 20.828], [2.097, 0.821, 18.119], [6.136, 8.057, 21.553], [6.985, 5.896, 22.249], [3.922, 4.228, 20.226], [6.451, 4.294, 20.344], [5.638, 2.382, 15.533], [8.85, 9.43, 21.862], [1.262, 8.266, 21.099], [9.549, 6.228, 15.774], [0.93, 1.25, 16.682], [1.691, 7.404, 14.274], [7.683, 4.039, 18.395], [8.111, 7.53, 21.423], [3.523, 7.43, 16.486], [9.259, 2.578, 22.381], [6.028, 7.798, 16.993], [1.585, 2.654, 22.434], [1.687, 6.08, 22.312], [1.24, 0.662, 20.893], [0.99, 9.609, 18.644], [7.757, 7.88, 18.072], [0.083, 2.802, 14.652], [4.926, 5.825, 18.733], [10.348, 9.759, 20.3], [3.99, 7.698, 20.35], [8.562, 9.847, 17.497], [7.278, 0.635, 18.365], [6.274, 10.466, 22.639], [4.892, 5.916, 16.85], [7.038, 10.113, 15.084], [1.352, 2.548, 19.018], [1.951, 1.299, 14.348], [4.737, 9.104, 15.97], [6.295, 0.991, 13.946], [0.739, 7.642, 16.336], [8.022, 4.222, 21.747], [5.532, 5.599, 14.757], [6.553, 0.847, 20.335], [8.53, 7.91, 15.979], [6.127, 10.368, 12.317], [6.784, 2.661, 22.23], [9.415, 5.954, 21.759], [3.94, 0.849, 20.386], [4.141, 5.937, 22.27], [2.009, 7.986, 17.718], [2.816, 1.045, 22.032], [8.33, 2.321, 17.785], [3.131, 5.946, 14.024], [1.699, 6.193, 18.809], [5.962, 2.566, 18.61], [2.095, 4.015, 14.489], [10.273, 7.726, 13.66], [8.645, 9.664, 15.684], [7.783, 2.376, 13.877], [3.197, 4.662, 16.748], [9.449, 3.486, 12.889], [5.091, 1.997, 17.147]]}, "structure_after_r2SCAN": {"cell_angstrom": [10.5, 10.5, 28.0], "elements": "O O O Si O O O Si Si Si O O O O Si O O O O O O O O O O Si Si O O O Si Si O Si O O Si O O O Si Si Si O Si O O Si O O O O O O O O Si O Si O O Si Si O Si O Si Si O Si O O O Hf O O Hf O O Hf O O O Hf O O Hf Hf Hf O O Hf Hf O O O Hf Hf O O O O O O O Hf O Hf Hf Hf O O O O O O O Hf O O Hf O O Hf O Hf O O O Hf Hf O Hf O O O O O O O O Hf Hf O O O O Dy O Al O O Dy Al", "tags": "1001110110101101100000101001101011100010000010100111001000101100001101112212211111121222211122112122221221111212122211112211211111112121122221211111111111", "positions_angstrom": [[0.393, 9.162, 11.436], [8.244, 7.063, 5.361], [1.873, 1.411, 7.18], [4.7, 6.569, 13.352], [1.298, 4.342, 12.307], [2.186, 5.991, 10.314], [1.326, 9.439, 7.449], [7.708, 6.464, 11.062], [10.224, 2.875, 9.759], [7.905, 9.722, 8.656], [5.53, 3.455, 12.944], [9.821, 8.393, 6.639], [9.23, 6.917, 11.433], [10.022, 0.235, 14.666], [4.308, 3.884, 6.569], [4.83, 8.092, 13.891], [5.797, 3.626, 10.271], [9.495, 9.501, 8.986], [7.973, 9.884, 5.445], [5.726, 4.216, 5.846], [7.394, 2.097, 5.713], [3.8, 10.243, 7.674], [6.926, 9.343, 18.999], [7.485, 3.846, 7.762], [7.513, 6.042, 9.51], [7.238, 3.66, 6.15], [0.405, 1.994, 6.929], [1.21, 3.516, 9.798], [7.358, 5.046, 11.89], [1.698, 5.361, 7.916], [7.1, 9.305, 11.568], [2.68, 9.256, 8.297], [3.465, 3.811, 10.807], [2.019, 9.242, 11.434], [9.837, 2.2, 11.142], [7.784, 0.582, 7.775], [1.443, 4.853, 6.385], [3.001, 4.612, 5.875], [2.667, 10.54, 12.201], [8.394, 4.509, 5.371], [8.338, 4.94, 8.62], [3.43, 1.327, 7.57], [1.965, 6.646, 8.855], [0.536, 7.417, 8.912], [9.804, 8.265, 12.218], [4.382, 4.26, 8.173], [9.251, 4.201, 9.705], [0.031, 8.687, 8.042], [7.431, 8.528, 7.618], [2.469, 9.489, 9.898], [2.516, 9.433, 14.672], [8.526, 9.262, 12.372], [0.649, 3.451, 6.292], [0.347, 5.81, 5.582], [7.121, 9.782, 10.019], [4.195, 2.248, 6.482], [9.213, 5.822, 5.897], [9.158, 5.789, 7.524], [2.927, 0.207, 13.773], [9.852, 1.128, 6.049], [4.964, 5.853, 11.893], [0.536, 1.428, 14.983], [8.248, 0.815, 6.222], [3.086, 7.684, 8.236], [8.273, 8.459, 6.202], [10.147, 2.132, 8.325], [1.979, 4.462, 10.848], [4.358, 3.35, 9.525], [3.798, 1.894, 9.042], [5.781, 4.435, 11.693], [2.429, 7.969, 12.329], [6.734, 7.701, 11.475], [9.225, 1.042, 20.005], [5.301, 9.879, 20.706], [0.951, 5.651, 14.903], [4.028, 2.736, 21.904], [5.5, 6.199, 20.393], [5.663, 0.4, 16.968], [9.551, 7.932, 19.449], [2.646, 4.256, 18.237], [3.512, 2.376, 17.431], [8.889, 5.834, 17.299], [3.339, 9.791, 17.238], [2.921, 7.762, 21.65], [8.631, 5.085, 14.395], [1.133, 4.412, 20.21], [5.394, 2.666, 20.363], [7.855, 0.999, 21.541], [0.463, 6.408, 20.193], [4.442, 0.435, 14.344], [6.552, 4.752, 16.516], [6.839, 4.134, 14.546], [2.681, 4.415, 21.513], [3.482, 9.717, 22.098], [9.034, 3.907, 19.72], [7.303, 6.73, 19.35], [0.062, 2.61, 20.47], [2.193, 0.894, 17.956], [6.1, 8.148, 21.195], [6.949, 5.987, 21.891], [3.887, 4.319, 19.868], [6.415, 4.385, 19.986], [5.766, 2.549, 15.322], [8.815, 9.52, 21.504], [1.226, 8.357, 20.74], [9.664, 6.387, 15.498], [1.022, 1.266, 16.505], [1.909, 7.481, 14.247], [7.724, 4.154, 18.052], [8.076, 7.621, 21.065], [3.438, 7.507, 16.106], [9.224, 2.669, 22.023], [5.993, 7.907, 16.682], [1.55, 2.745, 22.075], [1.651, 6.17, 21.954], [1.205, 0.753, 20.535], [1.026, 9.694, 18.369], [7.77, 7.972, 17.732], [0.133, 2.938, 14.564], [4.83, 5.93, 18.374], [10.312, 9.849, 19.942], [3.954, 7.789, 19.992], [8.66, 9.946, 17.264], [7.314, 0.737, 18.026], [6.238, 10.556, 22.281], [4.909, 6.041, 16.494], [7.182, 10.351, 14.902], [1.393, 2.644, 18.723], [2.044, 1.512, 14.202], [4.705, 9.238, 15.697], [6.373, 1.177, 13.757], [0.779, 7.821, 16.172], [7.987, 4.313, 21.388], [5.677, 5.784, 14.42], [6.518, 0.938, 19.977], [8.559, 8.042, 15.713], [6.176, 10.401, 12.253], [6.748, 2.752, 21.871], [9.379, 6.045, 21.401], [3.904, 0.94, 20.027], [4.106, 6.027, 21.912], [2.075, 8.094, 17.526], [2.78, 1.135, 21.674], [8.364, 2.442, 17.432], [3.24, 5.966, 13.797], [1.719, 6.257, 18.506], [6.007, 2.67, 18.283], [2.2, 4.059, 14.348], [10.402, 7.712, 13.627], [8.761, 9.793, 15.437], [7.85, 2.548, 13.62], [3.264, 4.719, 16.399], [9.558, 3.619, 12.747], [5.12, 2.1, 16.854]]}, "notes_on_the_results": {"known_limit": "Where our DFT code holds a lanthanide's 4f shell in the core, it uses pslibrary's PAW files with an added f projector. That projector was set by agreement with VASP, so a repeat in VASP isn't wholly independent. "}, "run_times": ["melt and quench of 2 cells with the learned potential PET-MAD, 64 runs (154 atoms): 1,965 to 4,939 s each on 4 vCPUs (AMD EPYC, Intel Xeon).", "r²SCAN relaxation in our DFT code, 126 runs (154 atoms): 100 to 594 s each on 16 vCPUs (AMD EPYC, Intel Xeon).", "HSE06 single point in our DFT code, 4 runs (154 atoms): 413 to 609 s each on 16 vCPUs (AMD EPYC)."]}